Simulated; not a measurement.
{"step": "Ru(acac)2(CO)2* → Ru(acac)2(CO)* + CO*", "covered_by": "H*, 15 in the cell, or 8.9 a nm²", "abbreviations": {"acac": "acetylacetonate, C5H7O2"}, "face": "Ru(10-15)", "about": "Part of a network of reactions for the thermal atomic layer deposition of Ru on itself. The slab was cut from the crystal at rev-vdW-DF2's lattice (a = 2.711, c = 4.276 Å), and is 7.2 Å thick, with its lowest 50% of atoms held. It has narrow (0001) terraces, between steps of both close-packed sorts. In rev-vdW-DF2's tests of this slab with Cl, CO and an adatom, a finer k-mesh than the energies' moved an energy of adsorption by up to 0.01 eV (0.6%), a wider cell (where the site was the same) by 0.01 eV (0.6%), and more held layers by 0.13 eV (7.0%), where the percentages are of those energies' mean size.", "method": "Plane-wave PAW DFT in our DFT code. rev-vdW-DF2 made the structures and vibrations, from starts that learned potentials proposed, and r²SCAN+rVV10, optB88-vdW and RPBE are single points on those structures. optB88-vdW is close kin to rev-vdW-DF2, so their agreement shows little. RPBE has no dispersion, so it binds large fragments too weakly, to the slab and to each other. A star marks what is adsorbed. Energies are electronic, with no zero-point energy unless they say so. PET-MAD ran with D3 dispersion. The slab is Ru100, with its lowest 50 atoms held, in a cell of 1.69 nm² by 27.5 Å, with a dipole correction. Its k-mesh is 2×2 shifted for structures and 2×2 shifted for energies, which are extrapolated from a Gaussian smearing of 0.2 eV. Each energy had a search for lower electronic states. rev-vdW-DF2's also tested for a magnet, and the other methods have spin only where it found one. In a bond or a structure the slab's atoms are marked (s) and the layer's (l), and z is from the slab's highest atom under the layer alone. Atoms count as bonded within 1.22 times the sum of their covalent radii plus 0.1 Å, and hollows of different stacking aren't told apart. Wavenumbers are with the slab held still, so by the reduced mass the stretch of a bond to one of its atoms is too low, by up to about half where that atom is much the lighter. The layer is held still too, so the stretch of a heavy atom's bond to one of its light atoms can be several times too low. The layer's copies are spectators, and whatever the equation names is added to them. Every structure has that same count, which stay whole on the slab but are arranged anew, and its energy is taken against the layer alone, as its own search arranged it, which needn't be the lowest way. What is added can squeeze the spectators into the rest of a small cell, which can cost more than on a wide face at this coverage. Only a metal atom that is added, bare or in a complex, may bond to spectators, and not if one of its ligands is their like. Any other bond to one counts as another species, and so as another step. Whether such a layer would form, or last at a process's temperature, isn't tested here. Each reactant and product is at its lowest found, in a cell of its own with the whole layer. But Ru(acac)2(CO)2* was sought by landing the free molecule, so a lower form may lie behind a barrier. A path may pass through such a form, and the values still count from the given one.", "the_layer_alone_in_rev-vdW-DF2": {"copies_by_their_bonds": {"H to 2 Ru": 10, "H to 3 Ru": 5}}, "search": "The learned potential PET-MAD began 18 scans and 40 guesses with the bonds half made, tried tops in 64 further arrangements of the spectators, and refined the lowest. DFT tried 3 of its lowest paths, and a lower one may exist. Moves between sites, of the spectators too, are taken to be faster than the step.", "known_errors": ["Against 15 barriers of small molecules on Ru, Rh, Ir and NiAl, derived from measurements (three are those of functionals that match molecular beams, one of them RPBE), the mean absolute error was 0.41 eV (46% of the mean size) in rev-vdW-DF2, 0.50 (55%) in r²SCAN+rVV10, 0.35 (39%) in optB88-vdW and 0.16 (18%) in RPBE. On average rev-vdW-DF2 put the 7 from the gas 0.56 eV (77%) too low, the 5 splittings on the surface 0.29 eV (31%) too low and the 3 recombinations 0.28 eV (22%) too high. In rev-vdW-DF2, 29 differences between them of over 0.2 eV (0.87 on average) were 58% off, and 86% had the right sign. So rev-vdW-DF2 missed our pass mark (0.2 eV and 25%, with differences under 50% off and 85% right in sign). RPBE met it. Trends between faces are barely tested. No measured case had a halogen, a precursor or a large ligand, or was on Mo or a silicide.", "In all 26 whole reactions that were checked against tabulated enthalpies (of metal halides, carbonyls and RuO₄), all four methods put the way from the gaseous precursor to the film too far uphill, by a mean 1.6 to 1.9 eV a molecule (47% to 57% of the mean size). Their spread doesn't show this error, and how it's shared among the steps is unknown.", "That check is of clean faces. Among spectators only two values were checked, water's binding among O on Ru and CO's barrier to burning among O on Rh (with 0.44 of a layer, against the measured 0.5), and the mean absolute error was 0.18 eV (20% of the mean size) in rev-vdW-DF2, 0.33 (37%) in r²SCAN+rVV10, 0.18 (21%) in optB88-vdW and 0.27 (30%) in RPBE. These are too few for a pass.", "A lower arrangement may exist. A fragment that is no step's reactant has seldom had such a start.", "Of 161 random states and tops on covered faces, a search twice as long from another seed found one lower by over 0.1 eV for 29 (18%), by 1.12 eV at most, and only a higher one for 25. It found one for 1 of the 2 that had none.", "In 14 random cases with no spin in the narrower cells, VASP's r²SCAN+rVV10 gave the saddles' heights over their two ends within 0.008 eV of this program's on average (1.0% of their mean size), and 0.04 eV at worst."], "outcome": "The top is a saddle that was converged on DFT's forces, with a negative curvature along its mode. DFT relaxations from its two sides gave the structures before and after it. Those could stop at 0.05 eV/Å, so either may be a shelf and no true minimum.", "top_above_the_reactants_eV": {"covered": {"rev-vdW-DF2": 0.05, "r²SCAN+rVV10": 0.04, "optB88-vdW": 0.05, "RPBE": 0.03, "range": "0.02 eV, of values near zero (0.01 eV without RPBE)"}}, "top_above_the_free_molecule_eV": {"covered": {"rev-vdW-DF2": -2.51, "r²SCAN+rVV10": -3.21, "optB88-vdW": -2.41, "RPBE": 0.93, "range": "4.14 eV, 183% of their mean size (0.80 eV without RPBE)", "signs": "differ, but only by RPBE's"}}, "rates": {"about": "By transition-state theory, at kT/h over the highest in free energy of the top and the two sides, with no tunnelling, diffusion or count of equivalent paths. Where two fragments meet, a constant is per site, and is to be multiplied by both coverages. The adsorbate's atoms vibrate harmonically on a rigid slab, with imaginary modes and those under 50 cm⁻¹ raised to that, which understates the entropy of what is loosely bound. They leave out the layer's own vibrations and the entropy of its arrangements. The products apart have no energy here, so no rise to them is counted.", "°C": [200, 300, 400], "forward": {"rev-vdW-DF2_zero_point_change_to_the_top_eV": -0.01, "rev-vdW-DF2_prefactor_over_the_top_at_300_°C_per_s": "5.7e+12", "log10_rate_constant_per_s": {"rev-vdW-DF2": [12.3, 12.4, 12.5], "r²SCAN+rVV10": [12.4, 12.5, 12.6], "optB88-vdW": [12.3, 12.4, 12.5], "RPBE": [12.5, 12.6, 12.6], "range": [0.2, 0.2, 0.1], "range_without_RPBE": [0.1, 0.1, 0.1]}}, "from_the_gas": {"about": "Of an ideal gas that is trapped at every collision, and then either leaves or takes this step, on 15 sites a nm². It assumes a free way to where the path begins, which may be a ready hole in the layer, so the real chance may be orders of magnitude lower.", "collisions_per_site_and_s_at_10_Pa": [4300.0, 3900.0, 3600.0], "log10_chance_per_collision_if_the_way_in_is_free": {"rev-vdW-DF2": [0.0, 0.0, 0.0], "r²SCAN+rVV10": [0.0, 0.0, 0.0], "optB88-vdW": [0.0, 0.0, 0.0], "RPBE": [-19.1, -17.3, -16.0], "range": [19.1, 17.3, 16.0], "range_without_RPBE": [0.0, 0.0, 0.0]}}}, "in_rev-vdW-DF2": {"apart": {"Ru(acac)2(CO)2*": "Ru to 2 Ru; O to 1 Ru (×3); C to 1 Ru (×3)"}, "along_the_path": {"before": {"eV_against_the_top_on_the_structures_mesh": -0.05, "parting_Ru1–C30_Å": 2.24, "bonded": "Ru to 2 Ru; O to 1 Ru (×3); C to 1 Ru (×3)"}, "top": {"eV_against_the_top_on_the_structures_mesh": 0.0, "parting_Ru1–C30_Å": 2.67, "bonded": "Ru to 2 Ru; O to 1 Ru (×3); C to 1 Ru (×3)"}, "after": {"eV_against_the_top_on_the_structures_mesh": -0.39, "parting_Ru1–C30_Å": 3.32, "bonded": "Ru to 3 Ru; O to 1 Ru (×3); C to 1 Ru (×2); C to 3 Ru"}}, "at_the_top": {"bonds_to_the_slab_Å": {"Ru1–Ru(s)": [2.87, 3.08], "O7–Ru(s)": [2.18], "C20–Ru(s)": [2.29], "O21–Ru(s)": [2.01], "C22–Ru(s)": [2.25], "C30–Ru(s)": [1.84], "O31–Ru(s)": [2.19]}, "own_bonds_Å": {"C2–C6": 1.49, "Ru1–O7": 2.06, "C6–O7": 1.31, "C6–C8": 1.4, "C8–C10": 1.41, "C10–C11": 1.51, "Ru1–O15": 2.04, "C10–O15": 1.28, "C16–C20": 1.5, "Ru1–O21": 2.12, "C20–O21": 1.38, "C20–C22": 1.44, "C22–C24": 1.44, "C24–C25": 1.5, "Ru1–O29": 2.05, "C24–O29": 1.27, "C30–O31": 1.21, "Ru1–C32": 1.85, "C32–O33": 1.16}, "bader_charge_e": -0.67, "bader_charges_e": {"Ru1": 1.17, "C2": 0.01, "C6": 0.67, "O7": -1.09, "C8": -0.03, "C10": 0.75, "C11": 0.02, "O15": -1.05, "C16": 0.04, "C20": 0.44, "O21": -1.03, "C22": -0.12, "C24": 0.78, "C25": 0.01, "O29": -1.08, "C30": 0.69, "O31": -1.14, "C32": 0.95, "O33": -1.1}, "work_function_eV": {"the_layer_alone": 5.58, "with_it": 4.13}, "wavenumbers_cm-1": "46i 29 51 57 64 74 81 87 95 102 110 115 142 161 173 183 194 204 217 225 230 238 250 257 275 282 304 311 359 383 396 413 415 443 453 482 494 516 533 547 564 589 593 627 639 660 680 785 795 841 899 921 945 972 992 997 999 1006 1011 1014 1015 1121 1197 1203 1255 1258 1336 1338 1347 1351 1363 1392 1401 1409 1414 1417 1419 1423 1428 1444 1474 1498 1526 1644 1968 2908 2911 2932 2953 2956 2991 2997 3012 3027 3042 3050 3058 3067 3116", "to_the_nearest_spectators_Å": ["H3–H(l) 2.16", "H4–H(l) 2.25", "H18–H(l) 2.31"], "structure_Å": "Ru1 0.00 0.00 2.19; C2 -4.18 1.10 2.67; H3 -4.65 0.48 1.89; H4 -4.10 2.12 2.25; H5 -4.82 1.10 3.56; C6 -2.82 0.57 2.98; O7 -1.92 0.71 2.04; C8 -2.58 -0.05 4.21; H9 -3.43 -0.07 4.89; C10 -1.41 -0.67 4.68; C11 -1.41 -1.32 6.04; H12 -1.11 -2.38 5.93; H13 -0.65 -0.84 6.67; H14 -2.38 -1.26 6.52; O15 -0.29 -0.76 4.06; C16 -1.26 -4.11 2.46; H17 -0.84 -5.12 2.46; H18 -2.20 -4.12 1.88; H19 -1.51 -3.81 3.49; C20 -0.30 -3.11 1.89; O21 -0.88 -1.87 1.71; C22 1.11 -3.22 2.12; H23 1.45 -4.18 2.52; C24 2.07 -2.16 2.32; C25 3.49 -2.55 2.63; H26 3.72 -3.56 2.27; H27 4.19 -1.83 2.17; H28 3.63 -2.51 3.72; O29 1.83 -0.91 2.34; C30 1.75 1.35 0.70; O31 2.61 1.76 1.45; C32 0.44 1.64 2.93; O33 0.57 2.64 3.50; Ru(s) 0.67 0.83 -0.69; Ru(s) -0.56 -1.45 -0.22; Ru(s) -1.91 1.01 -0.12; Ru(s) 0.76 -3.72 -0.05; Ru(s) 4.01 2.65 0.01; H(l) -3.48 0.06 0.12; H(l) -4.69 2.54 0.12; H(l) -2.22 -5.35 -0.07"}}, "notes": ["On the clean face's lowest proposed path DFT found no saddle, as it only falls towards the products, so there is no top to compare.", "Ru(acac)2(CO)2* is bound differently on the clean face (Ru to 2 Ru; C to 1 Ru (×3); O to 1 Ru (×3); C to 3 Ru), so the two faces' values are of unlike states.", "In RPBE the reactant lies above the free molecule at this structure, so barriers and rates from that state mean little there."], "doubts": ["The barrier to getting through the layer from the gas has no estimate here, and may be what limits this step.", "Some of these results are doubtful; see the notes after them."], "notes_on_the_results": {"doubts": ["In rev-vdW-DF2 1 of 5 starts of Ru(acac)2(CO)2* on the clean face didn't stay as they were. The lowest of those became Ru(acac)2(CO)* + CO*, 0.40 eV below the given state, which may be short-lived."]}, "run_times": ["a search for a fragment's layers with the learned potential PET-MAD (140 atoms): 1,670 s on 16 vCPUs (AMD EPYC).", "anneals by molecular dynamics, and relaxations with a learned potential, and not DFT (115 atoms): 128 s on one shared H100.", "relaxations with a learned potential, and not DFT (115 atoms): 2 s on one shared H100.", "rev-vdW-DF2 relaxation of a slab in our DFT code, 4 runs (115 atoms): 93 to 295 s each on 16 vCPUs (AMD EPYC, Intel Xeon).", "rev-vdW-DF2 single point on a slab in our DFT code, with a search for lower electronic states, 4 runs (115 to 148 atoms): 50 to 1,141 s each on 16 vCPUs (AMD EPYC, Intel Xeon).", "a search for a fragment's poses with the learned potential PET-MAD (133 atoms): 3,093 s on 16 vCPUs (AMD EPYC).", "a search for a step's saddles with the learned potential PET-MAD, 2 runs (133 to 148 atoms): 2,060 to 5,880 s each on 16 vCPUs (AMD EPYC, Intel Xeon).", "a search for a fragment's poses among spectators with the learned potential PET-MAD (148 atoms): 1,641 s on 16 vCPUs (AMD EPYC).", "rev-vdW-DF2 search for a saddle and its ends in our DFT code, with the learned potential PET-MAD choosing the steps (148 atoms): 2,216 s on 16 vCPUs (AMD EPYC).", "r²SCAN+rVV10 single point on a slab in our DFT code, with a search for lower electronic states, 2 runs (115 to 148 atoms): 251 to 448 s each on 16 vCPUs (AMD EPYC).", "optB88-vdW single point on a slab in our DFT code, with a search for lower electronic states, 2 runs (115 to 148 atoms): 70 to 86 s each on 16 vCPUs (AMD EPYC).", "RPBE single point on a slab in our DFT code, with a search for lower electronic states, 2 runs (115 to 148 atoms): 74 to 170 s each on 16 vCPUs (Intel Xeon).", "rev-vdW-DF2 force constants of an adsorbate by finite differences in our DFT code, 6 runs (148 atoms): 1,413 to 2,505 s each on 16 vCPUs (AMD EPYC, Intel Xeon)."]}